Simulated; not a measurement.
{"formula": "WO3", "space_group": "P4/nmm", "property": "effective masses", "method": {"name": "r²SCAN without spin–orbit coupling or phonons, as the bare bands' conductivity masses, averaged over each edge's carriers at 300 K", "program": "The DFT code and BoltzTraP2 26.3.1"}, "notes": ["A carrier's mass is the harmonic mean over directions.", "The distance to the next band is the least at one k-point, among the states within 0.1 eV of the edge.", "Spin–orbit coupling on its heavy atoms can change the masses markedly.", "Values are capped at 50 mₑ. A heavier mass is only rough, and the interpolation's noise can make it far too light.", "The remaining notes are on the crystal's structure and ground state.", "A real form can lie above another if it is made at high pressure or temperature. DFT can also misrank two forms, as r²SCAN puts rutile above anatase, and hcp Co above bcc."], "caution": "Some of these results are doubtful; see the notes after them.", "structure": {"origin_choice": 2, "cell": {"a": 5.301, "c": 3.969}, "sites": [["W", "2c", 0.25, 0.25, 0.0699], ["O", "2c", 0.25, 0.25, 0.5082], ["O", "4d", 0, 0, 0]], "relaxed_in": "r²SCAN", "starting_structure": "a calculated one from the Materials Project"}, "values": {"electron_mass_mₑ": 0.29, "electron_masses_by_direction_mₑ": {"in the ab plane": 0.19, "along c": "over 50"}, "electron_density_of_states_mass_mₑ": 1.5, "effective_density_of_conduction_states_at_300_K_per_cm3": 4.4e+19, "conduction_bottom_at": "Γ", "distance_to_the_next_conduction_band_eV": 0.97, "hole_mass_mₑ": 1.6, "hole_masses_by_direction_mₑ": {"in the ab plane": 1.1, "along c": "over 50"}, "hole_density_of_states_mass_mₑ": 4.7, "effective_density_of_valence_states_at_300_K_per_cm3": 2.5e+20, "valence_top_at": "Z", "distance_to_the_next_valence_band_eV": 0.3}, "measured": ["Measured on WO3 (P21/c): electron mass 0.9 m_e (298 K, approximate value)."], "ground_state": {"method": "r²SCAN", "program": "dft", "energy_above_hull_meV_per_atom": 10, "magnetic_order": "none"}, "notes_on_the_results": {"notes": ["Electrons, whose edge lies at Γ: 0.19 mₑ in the ab plane and 2000 along c, with a harmonic mean of 0.29. Their density-of-states mass, with all bands and valleys, is 1.46 mₑ. At the edge's own wavevector, the next band lies 1.05 eV higher. Among the states within 0.1 eV of the edge, that vertical distance falls to about 0.97 eV.", "The valence band comes within 0.02 eV of its top at Γ too.", "Holes, whose edge lies at Z: 1.07 mₑ in the ab plane and 1200 along c, with a harmonic mean of 1.61. Their band comes within 0.02 eV of that edge at Γ, where the gap counts as direct. Their density-of-states mass, with all bands and valleys, is 4.67 mₑ. At the edge's own wavevector, the next band lies 0.39 eV lower. Among the states within 0.1 eV of the edge, that vertical distance falls to about 0.30 eV.", "The gap of these bands, 0.94 eV, is well under HSE06's with spin–orbit coupling, 1.70, so a light band's mass is probably too light.", "The remaining notes are on the crystal's structure and ground state.", "The crystal lies 10 meV per atom above another structure of this formula, a measured one (COD 2106293) in space group P-1.", "At its size, the gap in r²SCAN is typically 20 to 40% too narrow, by our tests, and can be under half the real one."], "on_the_method": {"known_error": "These bands' gap is far from HSE06's, which our tests don't cover, and a light band's mass can then be off by a factor of two or more."}}, "run_times": {"this_property": ["r²SCAN single point with band energies, 5 runs (8 atoms, 200 k-points): from 6 s (bands at 152 k-points) to 8 s (bands at 244 k-points) on 4 vCPUs, summing to 35 s.", "r²SCAN single point with band energies, 2 runs (8 atoms, 200 k-points, bands at 320 k-points): 4 to 7 s each on 16 vCPUs.", "BoltzTraP2, band interpolation and Boltzmann transport (8 atoms, 4 bands, 652 irreducible k-points): 23 s on 4 vCPUs (Intel Xeon).", "Together these used 6.8 vCPU-minutes."]}}